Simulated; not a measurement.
{"formula": "Na2PbI4", "space_group": "Cmmm", "property": "doping limits", "method": {"name": "r²SCAN+rVV10 supercells of the charged native defects, at one k-point, corrected for their size, and set against HSE06's band edges", "program": "VASP 6.6.1, with our DFT code for the band edges and the permittivity, and pydefect 0.10.1 for the correction", "known_error": "Where two crystals' limits differed by 0.75 eV or more, the one with the lower value had reached the higher measured carrier density in 26 of 26 p-type pairs, mostly against three oxides, and 36 of 47 n-type ones, and in wide gaps the limits can be too hopeful by 0.7 eV or more."}, "notes": ["The limits are from vacancies of Na, Pb and I; interstitial Na, Pb and I; the antisites I on Na, I on Pb, Na on I, Pb on I, Pb on Na and Na on Pb. Net charges are in brackets, with any spin. With its electrons paired, each is taken at its usual charges, or, if it has none, at growing charges of both signs, up to one that is too great for it, and beyond 4 only as far as its ions' full charges lead. Unpaired electrons are tried where one of those states has a level for them. A listed state needn't be the defect's stable one anywhere in the gap, and at a high charge may include carriers that the host traps beside it. The supercell has 56 atoms, and its images lie 12.8 Å apart. There, at one mean-value k-point, away from Γ, VASP relaxed 90 defect structures with PBEsol, and then, with r²SCAN+rVV10, each defect's best at each charge that it held. A relaxation stops, often at its first step in the second functional, once it is predicted to gain under 4 meV more in the first or 8 meV in the second, and that gain is counted. One that runs out of steps may have up to 50 meV left. The size correction (after Kumagai and Oba) uses a static permittivity of 6.7 to 13.7 by axis.", "A limit is the Fermi level at which the first of these native defects costs nothing, and says nothing of whether a dopant dissolves or is shallow. The growth may be as rich in I as the element is at 0 K, and isn't limited by the hot gas.", "The remaining notes are on the crystal's structure and ground state.", "Without spin–orbit coupling, the gap in r²SCAN+rVV10 of a halide of Tl or Pb is typically about 10% too narrow.", "With spin–orbit coupling a gap in r²SCAN+rVV10 is usually too narrow, so it needn't be nearer the real one than the gap without."], "caution": "Some of these results are doubtful; see the notes after them.", "values": {"host_band_gap_eV": 3.57, "p_type_limit_above_valence_band_eV": 0.43, "n_type_limit_below_conduction_band_eV": 1.36, "growth_for_these_limits": "the best for each doping"}, "structure": {"cell": {"a": 8.981, "b": 12.824, "c": 4.543}, "sites": [["Na", "4e", 0.25, 0.25, 0], ["Pb", "2c", 0.5, 0, 0.5], ["I", "4g", 0.2434, 0, 0], ["I", "4j", 0, 0.2481, 0.5]], "relaxed_in": "r²SCAN+rVV10", "starting_structure": "a calculated one from the Alexandria database"}, "ground_state": {"method": "r²SCAN+rVV10", "program": "our DFT code", "energy_above_hull_meV_per_atom": 2, "magnetic_order": "none"}, "notes_on_the_results": {"notes": ["Aligned by the mean electrostatic potential, HSE06's valence-band top lies 0.26 eV below r²SCAN+rVV10's, and its conduction-band bottom 0.12 eV above r²SCAN+rVV10's, whose gap is 3.18 eV with the supercell's settings. These values leave out spin–orbit coupling, which narrows the ground state's gap by 0.64 eV. The chemical potentials are bounded by the crystal's competing phases, calculated in our DFT code with r²SCAN+rVV10 at 0 K. Any lower form of its own formula is ignored. These energies put the crystal 2 meV per atom above its competing phases of other formulas, which is within the functional's error, so it is taken as level with them, which narrows the chemical potentials' range or fixes them.", "p-type limit: 0.43 eV, counted from the valence-band top into the gap. With the Fermi level there, interstitial Na (+) and Pb on Na (+) cost nothing. This is with chemical potentials, counted from the elements at 0 K, of −2.94 eV for Na, −2.20 eV for Pb and 0.00 eV for I, in equilibrium with elemental I, solid NaI from the Materials Project and solid PbI₂ from the Materials Project.", "In that growth, with the Fermi level at the valence-band top, the formation energies, in the order in which the donors would pin it, are −0.43 eV for interstitial Na (+), −0.42 eV for Pb on Na (+), −0.14 eV for interstitial Pb (2+), 0.86 eV for Pb on I (3+), 0.67 eV for Na on I (2+), 0.37 eV for interstitial I (+), 0.48 eV for the I vacancy (+), 1.24 eV for I on Na (2+, spin 1), 1.01 eV for I on Pb (+), 2.30 eV for Pb on I (2+, spin 1/2), 1.22 eV for I on Na (+, spin 1/2), 2.01 eV for interstitial Pb (+, spin 1/2), 2.27 eV for Na on I (+, spin 1/2) and 3.68 eV for Pb on I (+). Where a defect costs more at a greater charge, by these energies it never takes that charge with the Fermi level in the gap. Interstitial Na (+) has 6 I at 3.15 Å.", "n-type limit: 1.36 eV, counted from the conduction-band bottom into the gap. With the Fermi level there, the Na vacancy (−) costs nothing. This is with chemical potentials, counted from the elements at 0 K, of −1.85 eV for Na, 0.00 eV for Pb and −1.10 eV for I, in equilibrium with elemental Pb, solid NaI from the Materials Project and solid PbI₂ from the Materials Project.", "In that growth, with the Fermi level at the conduction-band bottom, the formation energies, in the order in which the acceptors would pin it, are −1.36 eV for the Na vacancy (−), −1.31 eV for Na on Pb (−), −1.85 eV for the Pb vacancy (2−), −1.48 eV for I on Pb (3−), −0.86 eV for I on Na (2−), −0.54 eV for I on Na (3−, spin 1/2), −0.28 eV for I on Na (4−), 0.22 eV for I on Pb (2−, spin 1/2), 0.58 eV for Pb on I (3−), 0.55 eV for the I vacancy (2−, spin 1/2), 0.56 eV for Pb on I (2−, spin 1/2), 0.44 eV for the I vacancy (−), 1.96 eV for Na on I (4−), 1.88 eV for Na on I (3−, spin 1/2), 1.37 eV for Na on I (2−), 0.89 eV for the Pb vacancy (−, spin 1/2), 1.01 eV for Pb on I (−, spin 1), 1.11 eV for I on Na (−, spin 1/2), 1.36 eV for interstitial I (−) and 1.87 eV for I on Pb (−). Where a defect costs more at a greater charge, by these energies it never takes that charge with the Fermi level in the gap. Around the Na vacancy (−), its 6 nearest I (at first 3.20 Å away) move about 0.05 Å outwards.", "HSE06 often falls short in a gap this wide. DD-RSH-CAM, a hybrid whose exact exchange follows the crystal's screening in r²SCAN, puts the band edges 4.4 eV apart, by our DFT code and without spin–orbit coupling. With its edges in place of HSE06's, the same defects would give a p-type limit of 0.87 eV and an n-type limit of 1.73 eV. In our tests on four oxides and nitrides, published n-type limits lay within about 0.2 eV of DD-RSH-CAM's, and three p-type ones between the two hybrids'.", "Interstitial Pb (4+), interstitial Pb (3+), I on Na (4+), I on Na (3+), I on Pb (3+), I on Pb (2+), Na on I (4+), Na on I (3+), Pb on Na (3+) and Pb on Na (2+) are left out, since each doesn't hold that charge here, and takes electrons from the valence band or from distant atoms. Na on I (−) is left out, since it doesn't hold that charge here, and gives electrons to the conduction band or to distant atoms. Whether a defect holds a charge was tested only in PBEsol or r²SCAN, so a state that is left out might be held with the Fermi level between r²SCAN's band edge and HSE06's."]}, "run_times": {"this_property": ["Our DFT code, r²SCAN single point, 2 runs (7 atoms): 7 s (32 k-points) and 9 s (144 k-points) on 4 vCPUs (Intel Xeon).", "Our DFT code, r²SCAN single point with band energies, 3 runs (7 atoms): from 6 s (105 k-points, bands at 4 k-points) to 9 s (32 k-points, bands at 64 k-points) on 4 vCPUs, summing to 22 s.", "Our DFT code, HSE06 single point with band energies (7 atoms, 36 k-points, bands at 5 k-points): 66 s on 16 vCPUs (Intel Xeon).", "Our DFT code, r²SCAN DFPT Γ-point phonons, permittivity and Born charges with their ground state (7 atoms, 32 k-points, 150-point k-mesh for the density and further k-points of its own for the field's response): 26 s on 16 vCPUs (Intel Xeon).", "pydefect, finite-size charge corrections, 126 runs: 1 to 4 s each on 4 vCPUs, summing to 4.8 min.", "Our DFT code, r²SCAN DFPT permittivity and Born charges with their ground state (7 atoms, 32 k-points, 150-point k-mesh for the density and further k-points of its own for the field's response): 72 s on 4 vCPUs (Intel Xeon).", "Our DFT code, RPA@r²SCAN dielectric matrix at one q-point with its ground state (7 atoms, 2 k-points, 1,091 empty bands, 150 eV screening cutoff): 26 s on 16 vCPUs (Intel Xeon).", "Our DFT code, DD-RSH-CAM single point (7 atoms, 36 k-points): 35 s on 16 vCPUs (Intel Xeon).", "Our DFT code, DD-RSH-CAM's screened stand-in single point with band energies (7 atoms, 36 k-points, bands at 5 k-points): 79 s on 16 vCPUs (Intel Xeon).", "Its runs, timed or not, include those on the perfect crystal, and any on an element, but not those behind its hull of competing phases."]}}